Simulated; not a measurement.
{"formula": "KZnCrTe3", "space_group": "P2_1/m", "property": "relaxed structure and formation energy", "method": {"name": "r²SCAN+rVV10", "program": "dft"}, "notes": ["A learned potential took the relaxation's first steps, and DFT finished it. No distortion of lower symmetry was looked for, except any that an order of spins or orbitals brings, so the crystal may be unstable against one.", "The values with spin–orbit coupling rest on a further run, with no atom moved and the spins started along c. All the others leave it out.", "The hull is built from a list of measured and predicted phases of these elements, in the same method. Most of those were relaxed by a learned potential and then loosely by DFT, which in a few left the potential's cell as it was.", "In our tests the cohesive energies of 22 transition metals missed by 0.4 eV per atom on average, and a compound carries its elements' errors in proportion.", "A label such as Te1 counts that element's sites, in the structure's order.", "Our list of phases has no other structure of this formula, so none was compared.", "Without a U, the gap in r²SCAN+rVV10 of a compound with moments on an open d shell can be several times too narrow.", "With spin–orbit coupling a gap in r²SCAN+rVV10 is usually too narrow, so it needn't be nearer the real one than the gap without.", "r²SCAN+rVV10 can choose the wrong magnetic order, or give one to a crystal that really has none."], "caution": "Some of these results are doubtful; see the notes after them.", "values": {"formation_energy_eV_per_atom": -0.693, "energy_above_hull_meV_per_atom": 25, "cohesive_energy_eV_per_atom": 3.0, "band_gap_eV": 0.6, "gap_is_direct": false, "least_direct_gap_eV": 0.76, "density_g_per_cm3": 5.06, "volume_Å3_per_atom": 29.5, "magnetic_order": "ferromagnetic", "kind_of_order_is_decided_in_this_method": false, "net_moment_μB_per_formula_unit": 3.0, "formation_energy_with_spin_orbit_eV_per_atom": -0.685, "band_gap_with_spin_orbit_eV": 0.39, "dimensions_of_bonding": 3, "is_polar": false, "nearest_neighbours_Å": {"Zn–Te": 2.58, "Cr–Te": 2.72, "K–Te": 3.49}, "neighbours": {"K": "7 Te at 3.49 to 3.65 Å", "Zn": "4 Te (1 at 2.58, 2 at 2.67 and 1 at 2.74 Å) and 2 Zn at 2.92 Å [ZnTe₄ tetrahedron, angles 102 to 115°]", "Cr": "6 Te at 2.72 to 2.92 Å [CrTe₆ octahedron, angles 84 to 97°]", "Te1": "1 Zn at 2.58 Å, 2 Cr at 2.81 Å and 3 K (2 at 3.53 and 1 at 3.65 Å)", "Te2": "3 Cr (1 at 2.72 and 2 at 2.76 Å) and 2 K at 3.49 Å", "Te3": "3 Zn (2 at 2.67 and 1 at 2.74 Å), 1 Cr at 2.92 Å and 2 K at 3.63 Å"}, "shortest_distances_of_other_pairs_Å": {"Zn–Cr": 3.5, "K–Zn": 4.0}, "lowest_mixture_of_other_formulas": [{"formula": "KCrTe2", "space_group": "P-3m1", "share_of_atoms": 0.667, "formation_energy_eV_per_atom": -0.81, "structure_is_from": "OQMD"}, {"formula": "ZnTe", "space_group": "F-43m", "share_of_atoms": 0.333, "formation_energy_eV_per_atom": -0.534, "structure_is_from": "the Materials Project"}], "energy_above_that_mixture_meV_per_atom": 25}, "structure": {"cell": {"a": 8.975, "b": 4.143, "c": 10.083, "beta": 109.26}, "sites": [["K", "2e", 0.2131, 0.25, 0.2483], ["Zn", "2e", 0.0775, 0.25, 0.6016], ["Cr", "2e", 0.6686, 0.25, 0.1431], ["Te", "2e", 0.1235, 0.25, 0.8679], ["Te", "2e", 0.5353, 0.25, 0.8587], ["Te", "2e", 0.7617, 0.25, 0.4496]], "relaxed_in": "r²SCAN+rVV10", "before_relaxation": {"source": "a calculated one from the Alexandria database", "space_group": "P2_1/m", "cell": {"a": 9.171, "b": 4.184, "c": 10.315, "beta": 110.45}, "sites": [["K", "2e", 0.2111, 0.25, 0.2437], ["Zn", "2e", 0.078, 0.25, 0.6003], ["Cr", "2e", 0.6666, 0.25, 0.1444], ["Te", "2e", 0.1309, 0.25, 0.8656], ["Te", "2e", 0.5336, 0.25, 0.8629], ["Te", "2e", 0.7612, 0.25, 0.4467]]}}, "notes_on_the_results": {"notes": ["Through its 4 Te, Zn shares edges with 2 Zn and 2 Cr, and corners with 2 Zn (Zn–Te–Zn 102°) and 1 Cr. Through its 6 Te, Cr shares edges with 2 Zn and 4 Cr, and a corner with 1 Zn. That count leaves out K.", "The formation energy is relative to bcc K, hcp Zn, antiferromagnetic bcc Cr and trigonal Te.", "The magnetic order is undecided, since the lowest states are too close to rank with confidence.", "The gap depends on the order: in r²SCAN+rVV10 and on the same k-points, another state, with opposed spins and no net moment, has a gap that is 0.11 eV wider.", "The band gap is indirect, from Γ to the zone-boundary point k = (0, 0, 0.5). Both edges of the gap belong to the majority spin. The least direct gap within one spin lies at the zone-boundary point k = (0, 0, 0.5). Here k is in the reciprocal axes of the conventional cell."], "on_the_method": {"known_error": "On compounds with a large volume per atom in our tests, it missed measured formation enthalpies by 0.06 eV per atom and volumes by 1.7% on average. Its competing phases and elements may have used any of our builds. Put on one zero, their energies agreed within 0.13 meV per atom in nine of ten, but about one magnetic run in fifty ended in another state."}}, "run_times": {"relaxation_and_ground_state": ["The learned potential PET-OMat, first guess at the structure, which DFT may not use (12 atoms): 13 s on 4 vCPUs (AMD EPYC).", "r²SCAN+rVV10 single point, 6 runs (12 atoms, spin-polarised): from 21 s to 32 s (both of those: 36 k-points, light settings) on 4 vCPUs (Intel Xeon), summing to 2.6 min.", "r²SCAN+rVV10 single point, 14 runs (spin-polarised): from 12 s (24 atoms, 18 k-points, light settings) to 44 s (48 atoms, 16 k-points, light settings) on 16 vCPUs, summing to 4.7 min.", "r²SCAN+rVV10 relaxation (12 atoms, 60 k-points, spin-polarised, 6 steps): 25 s on 16 vCPUs (Intel Xeon).", "r²SCAN+rVV10 single point with band energies, 3 runs (12 atoms, spin-polarised): from 24 s (36 k-points, bands at 13 k-points) to 40 s (120 k-points, bands at 27 k-points) on 16 vCPUs, summing to 90 s.", "r²SCAN+rVV10+SOC single point with band energies, 2 runs (12 atoms, 36 k-points): 27 s (with a search for the band edges over many further k-points) and 52 s (bands at 13 k-points) on 16 vCPUs (Intel Xeon).", "Together these used 2.3 vCPU-hours."]}}